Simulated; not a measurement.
{"formula": "Ba2Ag2ZnO2Se2", "space_group": "I4/mmm", "property": "relaxed structure and formation energy", "method": {"name": "r²SCAN", "program": "dft", "known_error": "On compounds other than oxides and halides in our tests, it missed measured formation enthalpies by 0.06 eV per atom and volumes by 1.6% on average. Its competing phases and elements may have used any of our builds. Put on one zero, their energies agreed within 0.13 meV per atom in nine of ten, but about one magnetic run in fifty ended in another state."}, "notes": ["A learned potential took the relaxation's first steps, and DFT finished it. No distortion of lower symmetry was looked for, except any that an order of spins or orbitals brings, so the crystal may be unstable against one.", "The hull is built from a list of measured and predicted phases of these elements, in the same method. Most of those were relaxed by a learned potential and then loosely by DFT, which in a few left the potential's cell as it was.", "In our tests the cohesive energies of 22 transition metals missed by 0.4 eV per atom on average, and a compound carries its elements' errors in proportion.", "r²SCAN puts Cu's and Ag's filled d levels too high, so such a compound's gap is typically 0.6 to 1.1 eV too narrow, and can close."], "values": {"formation_energy_eV_per_atom": -1.589, "energy_above_hull_meV_per_atom": 42, "cohesive_energy_eV_per_atom": 4.04, "band_gap_eV": 0.87, "gap_is_direct": true, "least_direct_gap_eV": 0.87, "density_g_per_cm3": 6.84, "volume_Å3_per_atom": 20.12, "magnetic_order": "none", "dimensions_of_bonding": 3, "is_polar": false, "nearest_neighbours_Å": {"Zn–O": 2.11, "Ba–O": 2.75, "Ag–Se": 2.76}, "neighbours": {"Ag": "4 Se at 2.76 Å and 4 Ag at 2.99 Å [AgSe₄ tetrahedron, angles 100 to 115°]", "Ba": "4 O at 2.75 Å and 4 Se at 3.36 Å [BaO₄Se₄ square antiprism]", "Zn": "4 O at 2.11 Å and 2 Se at 3.29 Å [ZnO₄Se₂ octahedron, uneven bonds]", "O": "2 Zn at 2.11 Å (180° apart) and 4 Ba at 2.75 Å", "Se": "4 Ag at 2.76 Å, 1 Zn at 3.29 Å and 4 Ba at 3.36 Å"}, "shortest_distances_of_other_pairs_Å": {"Ba–Zn": 3.47, "Ba–Ba": 3.51, "Ag–Ba": 3.93}, "lowest_mixture_of_other_formulas": [{"formula": "BaSe", "space_group": "Fm-3m", "share_of_atoms": 0.37, "formation_energy_eV_per_atom": -2.389, "structure_is_from": "the Materials Project"}, {"formula": "ZnO", "space_group": "P6_3mc", "share_of_atoms": 0.222, "formation_energy_eV_per_atom": -1.636, "structure_is_from": "the Materials Project"}, {"formula": "Ag", "share_of_atoms": 0.222}, {"formula": "BaSeO3", "space_group": "P2_1/m", "share_of_atoms": 0.185, "formation_energy_eV_per_atom": -2.066, "structure_is_from": "the Materials Project"}], "energy_above_that_mixture_meV_per_atom": 42}, "structure": {"cell": {"a": 4.226, "c": 20.275}, "sites": [["Ag", "4d", 0, 0.5, 0.25], ["Ba", "4e", 0, 0, 0.4134], ["Zn", "2a", 0, 0, 0], ["O", "4c", 0, 0.5, 0], ["Se", "4e", 0, 0, 0.1621]], "relaxed_in": "r²SCAN", "before_relaxation": {"source": "a calculated one from the Open Quantum Materials Database", "space_group": "I4/mmm", "cell": {"a": 4.271, "c": 20.067}, "sites": [["Ag", "4d", 0, 0.5, 0.25], ["Ba", "4e", 0, 0, 0.4118], ["Zn", "2a", 0, 0, 0], ["O", "4c", 0, 0.5, 0], ["Se", "4e", 0, 0, 0.1624]]}}, "notes_on_the_results": {"notes": ["Through its 4 Se, Ag shares edges with 4 Ag and 4 Ba, and corners with 4 Ag (Ag–Se–Ag 100°), 8 Ba and 4 Zn. Through its 4 O and 4 Se, Ba shares faces with 5 Ba and 4 Zn, edges with 4 Ag, and corners with 8 Ag and 8 Ba. Through its 4 O and 2 Se, Zn shares faces with 8 Ba, and corners with 8 Ag and 4 Zn (Zn–O–Zn 180°).", "The formation energy is relative to fcc Ag, bcc Ba, hcp Zn, O₂ molecules and trigonal Se.", "Another structure of this formula, one from the Materials Project in space group Cmce, lies 21 meV per atom below the crystal. That structure has a formation energy of −1.610 eV per atom and 20.6 Å³ per atom, and is listed with 18 atoms in its primitive cell. On its own mesh of k-points, that structure's gap is 1.5 eV in r²SCAN.", "No moments survive from a start with parallel spins.", "The band gap is direct, at Γ."]}, "run_times": {"relaxation_and_ground_state": ["The learned potential PET-MAD, first guess at the structure, which DFT may not use (9 atoms): 19 s on 4 vCPUs (AMD EPYC).", "r²SCAN single point, 3 runs (9 atoms): from 10 s (64 k-points, spin-polarised) to 12 s (243 k-points) on 4 vCPUs (AMD EPYC), summing to 32 s.", "r²SCAN relaxation (9 atoms, 100 k-points, 3 steps): 12 s on 4 vCPUs (AMD EPYC).", "r²SCAN single point with band energies, 2 runs (9 atoms, 128 k-points): 10 s (bands at 3 k-points) and 24 s (bands at 92 k-points) on 4 vCPUs (AMD EPYC).", "Together these used 6.5 vCPU-minutes."]}}